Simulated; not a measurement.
{"series": "the dangling bond left at site 193 in a stack of amorphous HfO₂ on monolayer MoS₂, and in stacks of the same bonding, by the sheet's metal", "what_changes": "the sheet's metal", "about": "These values are gathered from the members' own records, and the series may have further members that aren't given here. A pair of members is compared in the methods that have both. The methods disagree on it if two put it in opposite orders, each by more than any stated margin, and it's otherwise too close to tell if one is within that margin. Signs are counted likewise. A percentage is null where the mean size is within the margin. Agreement between methods doesn't show that they're right.", "quantities": [{"quantity": "the level +1/0, in eV over the valence edge that each member names", "methods_and_checks": ["Plane-wave PAW DFT, with waves that fade out about a cutoff of 510 eV and end at 561, the one k-point (¼, ¼, ¼) and 0.01 eV of Gaussian smearing. The meta-GGA r²SCAN and the screened hybrid HSE06 each relaxed all the atoms, at a fixed lattice. In this stack r²SCAN has rVV10 and HSE06 has D3(BJ), and the others have no dispersion. In the model that corrects for periodic images, the sheet has its bulk crystal's permittivities over one layer's spacing, and a further 0.6 Å of vacuum, with smoothed edges, parts it from the insulator on each side. That width was fitted to the far atoms' potentials in 58 charged states of such stacks with glasses, and in five with h-BN. Each cell is a periodic stack of 200 to 350 atoms or so, and a charge's images are corrected for in a model of layered dielectrics. Each charge has the lowest form that a search found near that site with the charge kept at the defect. Where a level lies outside the stack's gap, one of its charges is only metastable, and may lie several eV over a form that gives its carrier to the bands. A layer's band edges are calculated apart, in the same functional on a k-mesh, and lined up by the potential at its inner atoms. They are the bulk material's, and lack a thin layer's confinement, though a monolayer's are those of the lone sheet. A crystal's have r²SCAN's shift from spin–orbit coupling, which nothing else has, and a glass's lie in the tails of its bands. Against 10 measured levels of dangling bonds at Si and SiC under SiO₂, HSE06 was 0.58 eV off on average (28% of the gap). That failed our check, as it did no better between like cases than predicting no change. On Si its +1/0 levels were on average 0.31 eV too low (28%), and its 0/−1 levels 0.13 eV too high (12%). On SiC those of a C adatom over a second-layer C, which may not be the measured centre, were 2.01 eV too high (62%). Against 46 measured levels of main-group defects in bulk crystals, placed in the middle of such stacks' channels, HSE06 gave a value for 43, and was 0.13 eV off on average (7% of the gap). That missed our marks, but beat predicting no change between like cases. Against 24 measured levels of transition metals placed likewise, HSE06 was 0.18 eV off on average (13% of the gap). That passed our check. Against 9 measured levels in insulators, which are less surely assigned, HSE06 gave a value for 7, and was 0.54 eV off on average (8% of the insulator's calculated gap), mostly too low. That missed our marks, but beat predicting no change between like cases. Against 36 measured valence offsets at insulators, HSE06 was 0.73 eV off on average (36% of their size), mostly too low. That missed our marks, but beat predicting no change between like cases. HSE06's isotropic hyperfine couplings were a median of 22% from 9 measured ones. That missed our marks, but beat predicting no change between like cases."], "members": [{"member": "Mo: a dangling bond on O, backed by two Hf, 1.2 Å into the amorphous HfO₂ from interface 1, monolayer MoS₂ under amorphous HfO₂ (at H193), from the valence edge of monolayer MoS₂", "note": "In HSE06 these two charges are never the lowest together.", "HSE06": 0.52, "HISS": 0.6, "TASK": -0.07}, {"member": "W: a dangling bond on O, backed by two Hf, 1.2 Å into the amorphous HfO₂ from interface 1, monolayer WS₂ under amorphous HfO₂ (at H193), from the valence edge of monolayer WS₂", "note": "In HSE06 these two charges are never the lowest together.", "HSE06": 0.07, "HISS": 0.14, "TASK": -0.42}], "agreement": {"margin": 0.05, "HISS against HSE06": {"on_each_member's_sign": {"agree": 2, "disagree": 0}, "on_each_pair's_order": {"agree": 1, "disagree": 0}, "mean_difference": 0.075, "mean_absolute_difference_as_percent_of_the_mean_size": 25.4, "mean_absolute_difference_in_changes_between_members_as_percent_of_their_mean_size": 2.2}, "TASK against HSE06": {"on_each_member's_sign": {"agree": 0, "disagree": 2}, "on_each_pair's_order": {"agree": 1, "disagree": 0}, "mean_difference": -0.54, "mean_absolute_difference_as_percent_of_the_mean_size": 183.1, "mean_absolute_difference_in_changes_between_members_as_percent_of_their_mean_size": 22.2}}}, {"quantity": "the level +1/−1, in eV over the valence edge that each member names", "methods_and_checks": ["Plane-wave PAW DFT, with waves that fade out about a cutoff of 510 eV and end at 561, the one k-point (¼, ¼, ¼) and 0.01 eV of Gaussian smearing. The meta-GGA r²SCAN and the screened hybrid HSE06 each relaxed all the atoms, at a fixed lattice. In this stack r²SCAN has rVV10 and HSE06 has D3(BJ), and the others have no dispersion. In the model that corrects for periodic images, the sheet has its bulk crystal's permittivities over one layer's spacing, and a further 0.6 Å of vacuum, with smoothed edges, parts it from the insulator on each side. That width was fitted to the far atoms' potentials in 58 charged states of such stacks with glasses, and in five with h-BN. Each cell is a periodic stack of 200 to 350 atoms or so, and a charge's images are corrected for in a model of layered dielectrics. Each charge has the lowest form that a search found near that site with the charge kept at the defect. Where a level lies outside the stack's gap, one of its charges is only metastable, and may lie several eV over a form that gives its carrier to the bands. A layer's band edges are calculated apart, in the same functional on a k-mesh, and lined up by the potential at its inner atoms. They are the bulk material's, and lack a thin layer's confinement, though a monolayer's are those of the lone sheet. A crystal's have r²SCAN's shift from spin–orbit coupling, which nothing else has, and a glass's lie in the tails of its bands. Against 10 measured levels of dangling bonds at Si and SiC under SiO₂, HSE06 was 0.58 eV off on average (28% of the gap). That failed our check, as it did no better between like cases than predicting no change. On Si its +1/0 levels were on average 0.31 eV too low (28%), and its 0/−1 levels 0.13 eV too high (12%). On SiC those of a C adatom over a second-layer C, which may not be the measured centre, were 2.01 eV too high (62%). Against 46 measured levels of main-group defects in bulk crystals, placed in the middle of such stacks' channels, HSE06 gave a value for 43, and was 0.13 eV off on average (7% of the gap). That missed our marks, but beat predicting no change between like cases. Against 24 measured levels of transition metals placed likewise, HSE06 was 0.18 eV off on average (13% of the gap). That passed our check. Against 9 measured levels in insulators, which are less surely assigned, HSE06 gave a value for 7, and was 0.54 eV off on average (8% of the insulator's calculated gap), mostly too low. That missed our marks, but beat predicting no change between like cases. Against 36 measured valence offsets at insulators, HSE06 was 0.73 eV off on average (36% of their size), mostly too low. That missed our marks, but beat predicting no change between like cases. HSE06's isotropic hyperfine couplings were a median of 22% from 9 measured ones. That missed our marks, but beat predicting no change between like cases."], "members": [{"member": "Mo: a dangling bond on O, backed by two Hf, 1.2 Å into the amorphous HfO₂ from interface 1, monolayer MoS₂ under amorphous HfO₂ (at H193), from the valence edge of monolayer MoS₂", "HSE06": 0.29, "HISS": 0.39, "TASK": -0.17}, {"member": "W: a dangling bond on O, backed by two Hf, 1.2 Å into the amorphous HfO₂ from interface 1, monolayer WS₂ under amorphous HfO₂ (at H193), from the valence edge of monolayer WS₂", "HSE06": -0.15, "HISS": -0.07, "TASK": -0.53}], "agreement": {"margin": 0.05, "HISS against HSE06": {"on_each_member's_sign": {"agree": 2, "disagree": 0}, "on_each_pair's_order": {"agree": 1, "disagree": 0}, "mean_difference": 0.09, "mean_absolute_difference_as_percent_of_the_mean_size": 40.9, "mean_absolute_difference_in_changes_between_members_as_percent_of_their_mean_size": 4.5}, "TASK against HSE06": {"on_each_member's_sign": {"agree": 1, "disagree": 1}, "on_each_pair's_order": {"agree": 1, "disagree": 0}, "mean_difference": -0.42, "mean_absolute_difference_as_percent_of_the_mean_size": 190.9, "mean_absolute_difference_in_changes_between_members_as_percent_of_their_mean_size": 18.2}}}, {"quantity": "the level 0/−1, in eV over the valence edge that each member names", "methods_and_checks": ["Plane-wave PAW DFT, with waves that fade out about a cutoff of 510 eV and end at 561, the one k-point (¼, ¼, ¼) and 0.01 eV of Gaussian smearing. The meta-GGA r²SCAN and the screened hybrid HSE06 each relaxed all the atoms, at a fixed lattice. In this stack r²SCAN has rVV10 and HSE06 has D3(BJ), and the others have no dispersion. In the model that corrects for periodic images, the sheet has its bulk crystal's permittivities over one layer's spacing, and a further 0.6 Å of vacuum, with smoothed edges, parts it from the insulator on each side. That width was fitted to the far atoms' potentials in 58 charged states of such stacks with glasses, and in five with h-BN. Each cell is a periodic stack of 200 to 350 atoms or so, and a charge's images are corrected for in a model of layered dielectrics. Each charge has the lowest form that a search found near that site with the charge kept at the defect. Where a level lies outside the stack's gap, one of its charges is only metastable, and may lie several eV over a form that gives its carrier to the bands. A layer's band edges are calculated apart, in the same functional on a k-mesh, and lined up by the potential at its inner atoms. They are the bulk material's, and lack a thin layer's confinement, though a monolayer's are those of the lone sheet. A crystal's have r²SCAN's shift from spin–orbit coupling, which nothing else has, and a glass's lie in the tails of its bands. Against 10 measured levels of dangling bonds at Si and SiC under SiO₂, HSE06 was 0.58 eV off on average (28% of the gap). That failed our check, as it did no better between like cases than predicting no change. On Si its +1/0 levels were on average 0.31 eV too low (28%), and its 0/−1 levels 0.13 eV too high (12%). On SiC those of a C adatom over a second-layer C, which may not be the measured centre, were 2.01 eV too high (62%). Against 46 measured levels of main-group defects in bulk crystals, placed in the middle of such stacks' channels, HSE06 gave a value for 43, and was 0.13 eV off on average (7% of the gap). That missed our marks, but beat predicting no change between like cases. Against 24 measured levels of transition metals placed likewise, HSE06 was 0.18 eV off on average (13% of the gap). That passed our check. Against 9 measured levels in insulators, which are less surely assigned, HSE06 gave a value for 7, and was 0.54 eV off on average (8% of the insulator's calculated gap), mostly too low. That missed our marks, but beat predicting no change between like cases. Against 36 measured valence offsets at insulators, HSE06 was 0.73 eV off on average (36% of their size), mostly too low. That missed our marks, but beat predicting no change between like cases. HSE06's isotropic hyperfine couplings were a median of 22% from 9 measured ones. That missed our marks, but beat predicting no change between like cases."], "members": [{"member": "Mo: a dangling bond on O, backed by two Hf, 1.2 Å into the amorphous HfO₂ from interface 1, monolayer MoS₂ under amorphous HfO₂ (at H193), from the valence edge of monolayer MoS₂", "note": "In HSE06 these two charges are never the lowest together.", "HSE06": 0.06, "HISS": 0.19, "TASK": -0.27}, {"member": "W: a dangling bond on O, backed by two Hf, 1.2 Å into the amorphous HfO₂ from interface 1, monolayer WS₂ under amorphous HfO₂ (at H193), from the valence edge of monolayer WS₂", "note": "In HSE06 these two charges are never the lowest together.", "HSE06": -0.38, "HISS": -0.27, "TASK": -0.63}], "agreement": {"margin": 0.05, "HISS against HSE06": {"on_each_member's_sign": {"agree": 2, "disagree": 0}, "on_each_pair's_order": {"agree": 1, "disagree": 0}, "mean_difference": 0.12, "mean_absolute_difference_as_percent_of_the_mean_size": 54.5, "mean_absolute_difference_in_changes_between_members_as_percent_of_their_mean_size": 4.5}, "TASK against HSE06": {"on_each_member's_sign": {"agree": 1, "disagree": 1}, "on_each_pair's_order": {"agree": 1, "disagree": 0}, "mean_difference": -0.29, "mean_absolute_difference_as_percent_of_the_mean_size": 131.8, "mean_absolute_difference_in_changes_between_members_as_percent_of_their_mean_size": 18.2}}}, {"quantity": "the formation energy of charge +1, in eV, from the site with its H, with atoms exchanged with their elements and the Fermi level at the valence edge that each member names", "methods_and_checks": ["Plane-wave PAW DFT, with waves that fade out about a cutoff of 510 eV and end at 561, the one k-point (¼, ¼, ¼) and 0.01 eV of Gaussian smearing. The meta-GGA r²SCAN and the screened hybrid HSE06 each relaxed all the atoms, at a fixed lattice. In this stack r²SCAN has rVV10 and HSE06 has D3(BJ), and the others have no dispersion. In the model that corrects for periodic images, the sheet has its bulk crystal's permittivities over one layer's spacing, and a further 0.6 Å of vacuum, with smoothed edges, parts it from the insulator on each side. That width was fitted to the far atoms' potentials in 58 charged states of such stacks with glasses, and in five with h-BN. Each cell is a periodic stack of 200 to 350 atoms or so, and a charge's images are corrected for in a model of layered dielectrics. Each charge has the lowest form that a search found near that site with the charge kept at the defect. Where a level lies outside the stack's gap, one of its charges is only metastable, and may lie several eV over a form that gives its carrier to the bands. A layer's band edges are calculated apart, in the same functional on a k-mesh, and lined up by the potential at its inner atoms. They are the bulk material's, and lack a thin layer's confinement, though a monolayer's are those of the lone sheet. A crystal's have r²SCAN's shift from spin–orbit coupling, which nothing else has, and a glass's lie in the tails of its bands. Against 10 measured levels of dangling bonds at Si and SiC under SiO₂, HSE06 was 0.58 eV off on average (28% of the gap). That failed our check, as it did no better between like cases than predicting no change. On Si its +1/0 levels were on average 0.31 eV too low (28%), and its 0/−1 levels 0.13 eV too high (12%). On SiC those of a C adatom over a second-layer C, which may not be the measured centre, were 2.01 eV too high (62%). Against 46 measured levels of main-group defects in bulk crystals, placed in the middle of such stacks' channels, HSE06 gave a value for 43, and was 0.13 eV off on average (7% of the gap). That missed our marks, but beat predicting no change between like cases. Against 24 measured levels of transition metals placed likewise, HSE06 was 0.18 eV off on average (13% of the gap). That passed our check. Against 9 measured levels in insulators, which are less surely assigned, HSE06 gave a value for 7, and was 0.54 eV off on average (8% of the insulator's calculated gap), mostly too low. That missed our marks, but beat predicting no change between like cases. Against 36 measured valence offsets at insulators, HSE06 was 0.73 eV off on average (36% of their size), mostly too low. That missed our marks, but beat predicting no change between like cases. HSE06's isotropic hyperfine couplings were a median of 22% from 9 measured ones. That missed our marks, but beat predicting no change between like cases."], "members": [{"member": "Mo: a dangling bond on O, backed by two Hf, 1.2 Å into the amorphous HfO₂ from interface 1, monolayer MoS₂ under amorphous HfO₂ (at H193), from the valence edge of monolayer MoS₂", "HSE06": 2.49, "HISS": 2.45}, {"member": "W: a dangling bond on O, backed by two Hf, 1.2 Å into the amorphous HfO₂ from interface 1, monolayer WS₂ under amorphous HfO₂ (at H193), from the valence edge of monolayer WS₂", "HSE06": 2.94, "HISS": 2.91}], "agreement": {"margin": 0.05, "HISS against HSE06": {"on_each_member's_sign": {"agree": 2, "disagree": 0}, "on_each_pair's_order": {"agree": 1, "disagree": 0}, "mean_difference": -0.035, "mean_absolute_difference_as_percent_of_the_mean_size": 1.3, "mean_absolute_difference_in_changes_between_members_as_percent_of_their_mean_size": 2.2}}}, {"quantity": "the formation energy of charge 0, in eV, from the site with its H, with atoms exchanged with their elements", "methods_and_checks": ["Plane-wave PAW DFT, with waves that fade out about a cutoff of 510 eV and end at 561, the one k-point (¼, ¼, ¼) and 0.01 eV of Gaussian smearing. The meta-GGA r²SCAN and the screened hybrid HSE06 each relaxed all the atoms, at a fixed lattice. In this stack r²SCAN has rVV10 and HSE06 has D3(BJ), and the others have no dispersion. In the model that corrects for periodic images, the sheet has its bulk crystal's permittivities over one layer's spacing, and a further 0.6 Å of vacuum, with smoothed edges, parts it from the insulator on each side. That width was fitted to the far atoms' potentials in 58 charged states of such stacks with glasses, and in five with h-BN. Each cell is a periodic stack of 200 to 350 atoms or so, and a charge's images are corrected for in a model of layered dielectrics. Each charge has the lowest form that a search found near that site with the charge kept at the defect. Where a level lies outside the stack's gap, one of its charges is only metastable, and may lie several eV over a form that gives its carrier to the bands. A layer's band edges are calculated apart, in the same functional on a k-mesh, and lined up by the potential at its inner atoms. They are the bulk material's, and lack a thin layer's confinement, though a monolayer's are those of the lone sheet. A crystal's have r²SCAN's shift from spin–orbit coupling, which nothing else has, and a glass's lie in the tails of its bands. Against 10 measured levels of dangling bonds at Si and SiC under SiO₂, HSE06 was 0.58 eV off on average (28% of the gap). That failed our check, as it did no better between like cases than predicting no change. On Si its +1/0 levels were on average 0.31 eV too low (28%), and its 0/−1 levels 0.13 eV too high (12%). On SiC those of a C adatom over a second-layer C, which may not be the measured centre, were 2.01 eV too high (62%). Against 46 measured levels of main-group defects in bulk crystals, placed in the middle of such stacks' channels, HSE06 gave a value for 43, and was 0.13 eV off on average (7% of the gap). That missed our marks, but beat predicting no change between like cases. Against 24 measured levels of transition metals placed likewise, HSE06 was 0.18 eV off on average (13% of the gap). That passed our check. Against 9 measured levels in insulators, which are less surely assigned, HSE06 gave a value for 7, and was 0.54 eV off on average (8% of the insulator's calculated gap), mostly too low. That missed our marks, but beat predicting no change between like cases. Against 36 measured valence offsets at insulators, HSE06 was 0.73 eV off on average (36% of their size), mostly too low. That missed our marks, but beat predicting no change between like cases. HSE06's isotropic hyperfine couplings were a median of 22% from 9 measured ones. That missed our marks, but beat predicting no change between like cases."], "members": [{"member": "Mo: a dangling bond on O, backed by two Hf, 1.2 Å into the amorphous HfO₂ from interface 1, monolayer MoS₂ under amorphous HfO₂ (at H193), from the valence edge of monolayer MoS₂", "HSE06": 3.01, "HISS": 3.05}, {"member": "W: a dangling bond on O, backed by two Hf, 1.2 Å into the amorphous HfO₂ from interface 1, monolayer WS₂ under amorphous HfO₂ (at H193), from the valence edge of monolayer WS₂", "HSE06": 3.01, "HISS": 3.05}], "agreement": {"margin": 0.05, "HISS against HSE06": {"on_each_member's_sign": {"agree": 2, "disagree": 0}, "on_each_pair's_order": {"agree": 0, "disagree": 0, "too_close_to_tell": 1}, "mean_difference": 0.04, "mean_absolute_difference_as_percent_of_the_mean_size": 1.3, "mean_absolute_difference_in_changes_between_members_as_percent_of_their_mean_size": null}}}, {"quantity": "the formation energy of charge −1, in eV, from the site with its H, with atoms exchanged with their elements and the Fermi level at the valence edge that each member names", "methods_and_checks": ["Plane-wave PAW DFT, with waves that fade out about a cutoff of 510 eV and end at 561, the one k-point (¼, ¼, ¼) and 0.01 eV of Gaussian smearing. The meta-GGA r²SCAN and the screened hybrid HSE06 each relaxed all the atoms, at a fixed lattice. In this stack r²SCAN has rVV10 and HSE06 has D3(BJ), and the others have no dispersion. In the model that corrects for periodic images, the sheet has its bulk crystal's permittivities over one layer's spacing, and a further 0.6 Å of vacuum, with smoothed edges, parts it from the insulator on each side. That width was fitted to the far atoms' potentials in 58 charged states of such stacks with glasses, and in five with h-BN. Each cell is a periodic stack of 200 to 350 atoms or so, and a charge's images are corrected for in a model of layered dielectrics. Each charge has the lowest form that a search found near that site with the charge kept at the defect. Where a level lies outside the stack's gap, one of its charges is only metastable, and may lie several eV over a form that gives its carrier to the bands. A layer's band edges are calculated apart, in the same functional on a k-mesh, and lined up by the potential at its inner atoms. They are the bulk material's, and lack a thin layer's confinement, though a monolayer's are those of the lone sheet. A crystal's have r²SCAN's shift from spin–orbit coupling, which nothing else has, and a glass's lie in the tails of its bands. Against 10 measured levels of dangling bonds at Si and SiC under SiO₂, HSE06 was 0.58 eV off on average (28% of the gap). That failed our check, as it did no better between like cases than predicting no change. On Si its +1/0 levels were on average 0.31 eV too low (28%), and its 0/−1 levels 0.13 eV too high (12%). On SiC those of a C adatom over a second-layer C, which may not be the measured centre, were 2.01 eV too high (62%). Against 46 measured levels of main-group defects in bulk crystals, placed in the middle of such stacks' channels, HSE06 gave a value for 43, and was 0.13 eV off on average (7% of the gap). That missed our marks, but beat predicting no change between like cases. Against 24 measured levels of transition metals placed likewise, HSE06 was 0.18 eV off on average (13% of the gap). That passed our check. Against 9 measured levels in insulators, which are less surely assigned, HSE06 gave a value for 7, and was 0.54 eV off on average (8% of the insulator's calculated gap), mostly too low. That missed our marks, but beat predicting no change between like cases. Against 36 measured valence offsets at insulators, HSE06 was 0.73 eV off on average (36% of their size), mostly too low. That missed our marks, but beat predicting no change between like cases. HSE06's isotropic hyperfine couplings were a median of 22% from 9 measured ones. That missed our marks, but beat predicting no change between like cases."], "members": [{"member": "Mo: a dangling bond on O, backed by two Hf, 1.2 Å into the amorphous HfO₂ from interface 1, monolayer MoS₂ under amorphous HfO₂ (at H193), from the valence edge of monolayer MoS₂", "HSE06": 3.07, "HISS": 3.24, "r²SCAN": 2.54}, {"member": "W: a dangling bond on O, backed by two Hf, 1.2 Å into the amorphous HfO₂ from interface 1, monolayer WS₂ under amorphous HfO₂ (at H193), from the valence edge of monolayer WS₂", "HSE06": 2.63, "HISS": 2.78, "r²SCAN": 2.18}], "agreement": {"margin": 0.05, "all methods": {"on_each_member's_sign": {"agree": 2, "disagree": 0}, "on_each_pair's_order": {"agree": 1, "disagree": 0}}, "HISS against HSE06": {"on_each_member's_sign": {"agree": 2, "disagree": 0}, "on_each_pair's_order": {"agree": 1, "disagree": 0}, "mean_difference": 0.16, "mean_absolute_difference_as_percent_of_the_mean_size": 5.6, "mean_absolute_difference_in_changes_between_members_as_percent_of_their_mean_size": 4.5}, "r²SCAN against HSE06": {"on_each_member's_sign": {"agree": 2, "disagree": 0}, "on_each_pair's_order": {"agree": 1, "disagree": 0}, "mean_difference": -0.49, "mean_absolute_difference_as_percent_of_the_mean_size": 17.2, "mean_absolute_difference_in_changes_between_members_as_percent_of_their_mean_size": 18.2}}}]}